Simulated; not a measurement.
{"what": "Modifying a surface, as before an etch: added HCl, on bare monoclinic HfO₂(-111)", "coverage": "2 HCl molecules in the cell, which is 1.5 per nm², or 2/3 for each (1×1) cell of the unreconstructed face", "series": "The coverage changes, through 1, 2, 4, 7, 9 and 14 in the cell.", "method": "Plane-wave PAW DFT in our DFT code, with a smooth cutoff centred on 570 eV, a Γ-centred 2×2 mesh, a dipole correction, and Gaussian smearing of 0.02 eV, extrapolated to zero. Slabs and gases were relaxed in r²SCAN+rVV10. RPBE, rev-vdW-DF2 and HSE06 are single points on the r²SCAN+rVV10 structures and lattice, and of those only rev-vdW-DF2 has dispersion. The cell keeps the untreated lattice, so a modified layer can be strained. Energies have no zero-point, thermal or spin–orbit terms, and none is a barrier. Each slab's energy had a search for lower electronic states, spin-polarised ones included (a lighter one in HSE06). Each gas is the lowest of a few shapes, in each functional's own lowest spin, which needn't be the measured ground state.", "starting_surface": "Hf₃₆O₇₂, over 131.0 Å². The slab was cut from the bulk crystal, with 3 trilayers, of which the lowest is held. Its back is bare and relaxed.", "search": "Basin hopping with short anneals, on the learned potentials PET-MAD-XS and PET-MAD-S (1.6), which have no spin, tried 4,770 structures, with the added atoms on the surface, in its bonds and beneath it. The lowest structures on like materials and with other added elements were also tried here, first on a learned potential. The structure shown was missed by this coverage's own search, and made from the lowest on a material with other elements of the same groups. The surface's own atoms could move, but none was added or lost. A structure didn't count if a molecule had come off (but for a hydride that hydrogen bonds hold), if two like added atoms had bonded, if one lay among the held atoms, or if it stood over 6 Å above the starting top. DFT calculated 17 of them and relaxed 13, with PET-MAD-S choosing the optimiser's steps. The lowest in this cell needn't be the real surface's form, nor one that it can reach.", "known_errors": "This surface's values haven't been checked against measurements. On elemental metals, r²SCAN+rVV10 overbound 14 measured adatoms by a mean 12% of their bonds (0.41 eV), and RPBE erred by 5%. Against nine measured enthalpies of reactions among main-group gases, the bare electronic energies were off by a mean 2% (0.16 eV) in r²SCAN+rVV10, 8% in RPBE, 5% in rev-vdW-DF2 and 2% in HSE06. Against four of tungsten's fluorides, which also lack spin–orbit coupling, r²SCAN+rVV10 overbound by a mean 7% (0.9 eV). Removal energies haven't been checked against measurements, and aren't etch rates. They can jump by several eV between coverages, with how well the hole heals. Of about 1,600 whose remaining atoms another calculation also reached, a fifth were over 10% lower with the rest in its lowest known form. RPBE's removal energies can be far below the others'. In one test each on Si, TiN and HfO₂, relaxing the slabs in RPBE at its own volume raised them by 1, 5 and 19% (up to 0.65 eV), which closed under a fifth of that difference. A second search, twice as hard and from another seed, ended over 0.05 eV a cell above or below the first in 3 of 78 plain overlayers, and in 33 of 76 rebuilt layers. Those 33 differed by a median 3% of the mean reaction energy (0.04 eV), and four by over 10%. On the same structures and one k-point, VASP differed from our DFT code by a mean 0.7% in both 173 reaction energies (0.01 eV) and 100 removal energies (0.03 eV).", "lowest_structure_in_r²SCAN+rVV10": "The added atoms lie on the surface, and break none of its back bonds. Still whole: 0 of the 2 HCl.", "reaction_energies_eV (negative is downhill)": [{"reaction": "HCl(g) → HCl(surface, split or whole)", "mean_from_the_starting_surface": {"r²SCAN+rVV10": -2.22, "RPBE": -1.23, "rev-vdW-DF2": -1.92, "HSE06": -1.84}, "methods_on_its_sign": "they agree", "mean_from_1_to_2_in_the_cell": {"r²SCAN+rVV10": -2.22, "RPBE": -1.22, "rev-vdW-DF2": -1.92, "HSE06": -1.85}}], "taking_off_an_atom": {"about": "The energy to take one atom of the surface into the gas, alone or with ligands from within 5 Å. PET-MAD-S ranked up to 12 unlike atoms that have enough within that reach, mostly with only their own and the nearest others, and DFT relaxed what the easiest of those left behind. That had no further search, so each value is an upper bound on its reaction's energy in this cell. A lone atom was taken from a modified site. Bonds and moves are net changes, since a like atom can drop into the hole. Only these products were tried.", "from_this_surface": [{"leaves_as": "H₂O(g)", "its_unpaired_electrons_in_r²SCAN+rVV10": 0, "energy_eV": {"r²SCAN+rVV10": 2.95, "RPBE": 1.93, "rev-vdW-DF2": 2.64, "HSE06": 2.59}, "methods_on_the_sign": "they agree", "bonds_cut": {"Hf–O": 3, "O–H": 2}, "net_bonds_gained_by_the_rest": {"Hf–Cl": 2}, "its_ligands": "It had none of its 2 ligands, and took 2 from other atoms.", "atoms_tried": 3, "largest_move_of_the_rest_Å": 2.63, "with_the_rest_in_its_lowest_known_form": {"about": "Another calculation reached a lower structure of the remaining atoms, as the surface with O replaced by 2 Cl (1 in the cell). Getting there from this one may take several hops, which weren't calculated.", "energy_eV": {"r²SCAN+rVV10": 2.02, "RPBE": 1.12, "rev-vdW-DF2": 1.75, "HSE06": 1.66}}}]}, "the_modified_layer": {"about": "All in r²SCAN+rVV10, as means over each group. For the surface's own atoms, two numbers are the values before and after the modification. Bonds are judged by distance. A back bond joins two of the starting surface's atoms, other than H and terminal groups, and counts as broken once it's 25% longer or another atom has gone into it. ICOHP (more negative for a stronger covalent bond, and not a bond energy) and the bond order ICOBI come from our DFT code's own, still provisional projection, and compare only between bonds of the same elements. Bader's charges are left out where their basins are in doubt. Löwdin's depend on the projection, and show only trends.", "added_atoms": [{"atoms": "2 Cl, bonded to 1 Hf", "height_over_those_Å": 2.25, "Bader_charge_e": -0.74, "Löwdin_charge_e": -0.42, "Cl–Hf": {"length_Å": 2.552, "ICOHP_eV": -3.75, "ICOBI": 0.57}}, {"atoms": "2 H, bonded to 1 O", "height_over_those_Å": 0.72, "Bader_charge_e": 0.6, "Löwdin_charge_e": 0.42, "H–O": {"length_Å": 0.964, "ICOHP_eV": -9.21, "ICOBI": 0.78}}], "lowest_and_highest_added_atom_over_the_starting_top_Å": [0.79, 0.93], "mean_distance_to_the_nearest_like_added_atom_Å": {"H": 6.76, "Cl": 6.72}, "the_surface's_atoms": [{"atoms": "2 Hf, bonded to 1 Cl of the added atoms", "rise_Å": 0.12, "Bader_charge_e": [2.69, 2.69], "change_of_Löwdin_charge_e": -0.06, "back_bonds_an_atom": {"before": 6.0, "kept": 6.0}, "kept_back_bonds": {"to": "O", "length_Å": [2.098, 2.151], "ICOHP_eV": [-4.89, -4.31], "ICOBI": [0.603, 0.524]}}, {"atoms": "2 O, bonded to 1 H of the added atoms", "rise_Å": 0.07, "Bader_charge_e": [-1.25, -1.3], "change_of_Löwdin_charge_e": -0.06, "back_bonds_an_atom": {"before": 2.0, "kept": 2.0}, "kept_back_bonds": {"to": "Hf", "length_Å": [1.968, 2.155], "ICOHP_eV": [-7.0, -4.38], "ICOBI": [0.949, 0.521]}}], "broken_back_bonds_in_the_cell": 0}, "levels_eV": {"about": "The edges are the highest filled and lowest empty levels on the mesh, from the vacuum over the top face. The whole slab's are often states of its untreated back, so the upper half's take only levels with a third or more of their weight above about the starting slab's middle, and can jump by 1 eV or more as a level crosses that share. They are a thin slab's, which may be surface states, and aren't the bulk's ionisation energy or electron affinity.", "edges": {"r²SCAN+rVV10": {"before": {"whole_slab": [-6.84, -2.36], "upper_half": [-6.84, -2.36]}, "after": {"whole_slab": [-6.97, -2.5], "upper_half": [-7.1, -2.5]}}, "HSE06": {"before": {"whole_slab": [-7.53, -1.91], "upper_half": [-7.53, -1.91]}, "after": {"whole_slab": [-7.66, -2.06], "upper_half": [-7.77, -2.06]}}}, "rise_of_the_vacuum_level_over_the_held_atoms'_potential": {"r²SCAN+rVV10": 0.12, "RPBE": 0.16, "rev-vdW-DF2": 0.11, "HSE06": 0.13}}, "other_structures": {"others_that_r²SCAN+rVV10_relaxed_to_within_0.01_to_0.2_eV_a_cell": 5, "some_with_other_sites_or_bonds (which needn't be the next lowest)": [{"r²SCAN+rVV10_energy_above_this_one_eV_a_cell": 0.44, "added_atoms": "2 H bonded to 1 O; 1 Cl bonded to 1 Hf; 1 Cl bonded to 2 Hf. Broken bonds of the surface's own: 1."}]}, "structure": {"about": "Relaxed in r²SCAN+rVV10, in Cartesian Å, and without its 63 deepest atoms.", "cell": [[11.87, 0.0, 0.0], [-4.945, 11.033, 0.0], [0.0, 0.0, 28.0]], "added": ["Cl 7.99 3.18 11.71", "Cl 2.39 6.90 11.70", "H 6.59 5.57 11.57", "H 0.95 9.29 11.56"], "others": ["O 6.66 6.21 10.86", "O 1.02 9.92 10.83", "O 0.36 2.64 10.78", "O 3.28 1.67 10.28", "O -2.30 5.42 10.25", "O 3.99 9.07 10.23", "O -1.68 9.01 10.22", "O 4.10 5.23 10.05", "O 9.68 1.53 10.01", "O 6.44 8.79 9.93", "Hf -1.19 3.50 9.91", "O 5.73 1.48 9.87", "O 0.12 5.23 9.87", "Hf 5.02 7.18 9.86", "Hf -0.59 10.90 9.79", "Hf 5.20 10.61 9.57", "O 0.29 0.12 9.57", "Hf 4.51 3.24 9.55", "Hf -1.10 6.94 9.54", "Hf 2.03 5.73 9.46", "Hf 7.65 2.04 9.45", "Hf 1.41 1.84 9.35", "Hf -3.57 9.36 9.32", "O 6.45 3.84 9.25", "O 0.83 7.57 9.24", "Hf 7.79 5.39 9.21", "Hf 2.18 9.10 9.21", "O 2.43 3.73 8.86", "O 8.02 0.02 8.85", "O -3.15 7.38 8.81", "O 3.28 7.27 8.62", "O 8.87 3.59 8.61", "O -2.32 10.93 8.59", "O 6.08 6.52 8.31", "O -0.23 2.82 8.29", "O 0.47 10.19 8.28", "O 5.18 10.24 7.62", "O 4.45 2.82 7.61", "O -1.14 6.51 7.60", "O 1.63 5.61 7.28", "O 7.23 1.93 7.27", "O -3.98 9.30 7.27", "O 2.44 9.18 7.06", "O 1.76 1.85 7.05", "O 8.04 5.52 7.05"]}, "run_times": ["r²SCAN+rVV10 relaxation of the starting surface in our DFT code, with other functionals' single points (108 atoms): 774 s on 16 vCPUs (AMD EPYC).", "r²SCAN+rVV10 relaxations of a gas in our DFT code, with other functionals' single points, 2 runs (2 to 3 atoms): 291 to 800 s each on 8 vCPUs (AMD EPYC).", "relaxations with the treatment undone, on the learned potential PET-MAD-S (1.6): 44 s on 16 vCPUs (AMD EPYC 9755).", "HSE06 single points in our DFT code, from r²SCAN+rVV10's states (108 atoms): 64 s on one H200.", "basin hopping on the learned potentials PET-MAD-XS and PET-MAD-S (1.6), 2 runs (112 atoms): 1,403 to 1,542 s each on 16 vCPUs (AMD EPYC).", "r²SCAN+rVV10 relaxations of a coverage's candidates in our DFT code, with other functionals' single points, 2 runs (112 atoms): 1,695 to 3,282 s each on 16 vCPUs (AMD EPYC, AMD EPYC 9755).", "relaxations with a learned potential, and not DFT, 2 runs (112 atoms): 2 s each on one shared H100.", "r²SCAN+rVV10 relaxations of the surfaces that products leave behind, in our DFT code, with other functionals' single points (109 atoms): 2,038 s on 16 vCPUs (AMD EPYC 9755).", "HSE06 single points in our DFT code, from r²SCAN+rVV10's states (112 atoms): 112 s on one H100."]}